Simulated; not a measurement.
{"layers_of": "CH3CH(CH2)CH3", "formula": "C4H9", "series": "Only the coverage changes.", "abbreviations": {"CH3CH(CH2)CH3": "isobutyl, C4H9"}, "face": "CoAl(110)", "about": "Part of a network of reactions for the thermal atomic layer deposition of CoAl on itself. The slab was cut from the crystal at rev-vdW-DF2's lattice (a = 2.839 Å), and is 6.2 Å thick, with its lowest 50% of atoms held and Al and Co outermost. It's the face that NiAl and RhAl have lowest in rev-vdW-DF2, and its surface energy is 5% above that of CoAl's own lowest, (210), at the middle of the film's range of chemical potentials. In rev-vdW-DF2's tests of this slab with Cl, CO and an adatom, a finer k-mesh than the energies' moved an energy of adsorption by up to 0.02 eV (0.8%), a wider cell (where the site was the same) by 0.006 eV (0.3%), and more held layers by 0.04 eV (1.9%), where the percentages are of those energies' mean size. The clean slab has no moment in rev-vdW-DF2, but r²SCAN+rVV10 has a magnetic state that is 41 meV an atom lower, which isn't used.", "method": "Plane-wave PAW DFT in our DFT code. rev-vdW-DF2 made the structures and vibrations, from starts that learned potentials proposed, and r²SCAN+rVV10, optB88-vdW and RPBE are single points on those structures. optB88-vdW is close kin to rev-vdW-DF2, so their agreement shows little. RPBE has no dispersion, so it binds large fragments too weakly, to the slab and to each other. A star marks what is adsorbed. Energies are electronic, with no zero-point energy unless they say so. PET-MAD ran with D3 dispersion. The slab is Al32Co32, with its lowest 32 atoms held, in a cell of 0.91 nm² by 25 Å, with a dipole correction. Its k-mesh is 2×2 shifted for structures and 3×3 shifted for energies, which are extrapolated from a Gaussian smearing of 0.2 eV. Each energy had a search for lower electronic states. rev-vdW-DF2's also tested for a magnet, and the other methods have spin only where it found one. Each layer is the lowest that was found with every copy whole and touching the slab, and with no atom of the slab over about 1.8 Å from its site. It has to repeat with the cell, so an order that doesn't fit is missed. Copies may not come within bonding distance, of about 1.25 single bonds, except by metal, Si or B atoms, or as bare P. Nothing here tests a layer against breaking up, or against a compound of the film.", "known_errors": ["Against 9 binding energies of H, O and small molecules on Ru, Rh and Ir, derived from measurements, the mean absolute error was 0.33 eV (29% of the mean size) in rev-vdW-DF2, 0.49 (43%) in r²SCAN+rVV10, 0.33 (29%) in optB88-vdW and 0.29 (25%) in RPBE. In rev-vdW-DF2, all of them were too strong. RPBE's error is mostly that of NH₃ and two alkanes, which it binds too weakly or not at all. In rev-vdW-DF2, 7 differences between them of over 0.2 eV (0.61 on average) were 25% off, and 100% had the right sign. So rev-vdW-DF2 missed our pass mark (0.2 eV and 25%, with differences under 50% off and 85% right in sign). Trends between faces are barely tested. No measured case had a halogen, a precursor or a large ligand, or was on Mo or a compound.", "Against the 7 densest layers seen in vacuum on Ru and Rh, the mean absolute error was 0.10 of a layer (17% of the mean size) in rev-vdW-DF2, 0.14 (23%) in r²SCAN+rVV10, 0.10 (17%) in optB88-vdW and 0.08 (14%) in RPBE. Ours end where one more molecule binds by under 30 kT, partly at assumed temperatures, and Cl's and Br's were 56% and 31% too dense in rev-vdW-DF2, though slow sticking may limit the measured ones. Against 2 measured falls of binding with coverage on Ru, the mean absolute error was 0.18 eV (41% of the mean size) in rev-vdW-DF2, 0.15 (34%) in r²SCAN+rVV10, 0.18 (40%) in optB88-vdW and 0.07 (16%) in RPBE. So rev-vdW-DF2 met our pass mark (20% in the layers, and 0.2 eV and 50% in the falls). No measured case was of a large ligand, or on Mo or a compound.", "For 42 random fragments and faces, a search twice as long from another seed differed by 0.010 eV a copy on average over 216 counts (4% of their mean change with coverage), and 0.24 at worst, where no atom of the slab had moved by over 0.8 Å. Where one had, it was 0.037 eV a copy on average over 69 counts (11% of their mean change with coverage), and 0.23 at worst.", "In 54 random cases with no spin in the narrower cells, VASP's r²SCAN+rVV10 gave the changes in a copy's mean energy with coverage within 0.011 eV of this program's on average (2.4% of their mean size), and 0.05 eV at worst."], "search": "At each count the learned potential PET-MAD began 80 to 96 relaxations, of ordered and random arrangements and of changes to the lowest. Another learned potential also ranked the lowest, with short anneals. DFT relaxed up to 5 of each count, and a lower one may exist.", "reaction": "4 CH4(g) → CH3CH(CH2)CH3* + 3.5 H2(g)", "how_to_read": "A further copy's energy is the mean for those added since the row before. Structures have z from the clean slab's highest atom, and leave out H. Distances between copies leave out H.", "clean_face_in_rev-vdW-DF2": {"sides_Å": [[9.83, 0.0], [-3.28, 9.27]], "repeats_of_its_smallest_cell": 8, "work_function_eV": 5.0, "highest_atoms_Å": "Al 4.92 6.95 -2.12; Al 0.00 6.95 -2.12; Al 3.28 4.64 -2.12; Al 6.56 2.32 -2.12; Al -1.64 4.64 -2.12; Al 1.64 2.32 -2.12; Al 1.64 9.27 -2.12; Al -3.28 9.27 -2.12; Co 5.74 4.64 -2.14; Co 0.82 4.64 -2.14; Co 4.10 2.32 -2.14; Co 4.10 9.27 -2.14; Co -0.82 2.32 -2.14; Co -0.82 9.27 -2.14; Co 2.46 6.95 -2.14; Co -2.46 6.95 -2.14; Al 6.56 5.80 0.00; Al 1.64 5.79 0.00; Al 4.92 3.48 0.00; Al 8.19 1.16 0.00; Al 0.00 3.48 0.00; Al 3.28 1.16 0.00; Al 3.28 8.11 0.00; Al -1.64 8.11 0.00; Co 4.10 5.80 -0.20; Co -0.82 5.80 -0.20; Co 2.46 3.48 -0.20; Co 5.74 1.16 -0.20; Co 7.37 3.48 -0.20; Co 0.82 1.16 -0.20; Co 0.82 8.11 -0.20; Co 5.73 8.11 -0.20"}, "layers": [{"copies": 1, "per_nm²": 1.1, "each_further_copy_eV": {"rev-vdW-DF2": 1.97, "r²SCAN+rVV10": 2.1, "optB88-vdW": 2.03, "RPBE": 3.37, "range": "1.40 eV, 59% of their mean size (0.13 eV without RPBE)", "signs": "agree"}, "in_rev-vdW-DF2": {"copies_by_their_bonds": {"C to 1 Al and 2 Co": 1}, "bonds_to_the_slab_Å": {"C–Al": "2.23", "C–Co": "2.17"}, "mean_bader_charge_e": -0.59, "work_function_eV": 4.35, "largest_move_of_a_slab_atom_Å": 0.16, "structure_Å": "C 4.53 0.28 1.54; C 3.61 0.93 2.62; C 4.40 1.92 3.47; C 2.94 -0.14 3.48"}}, {"copies": 2, "per_nm²": 2.2, "each_further_copy_eV": {"rev-vdW-DF2": 1.92, "r²SCAN+rVV10": 2.07, "optB88-vdW": 1.94, "RPBE": 3.41, "range": "1.49 eV, 64% of their mean size (0.15 eV without RPBE)", "signs": "agree"}, "mean_of_all_copies_eV": {"rev-vdW-DF2": 1.95, "r²SCAN+rVV10": 2.09, "optB88-vdW": 1.99, "RPBE": 3.39}, "in_rev-vdW-DF2": {"copies_by_their_bonds": {"C to 1 Al and 2 Co": 2}, "bonds_to_the_slab_Å": {"C–Al": "2.24", "C–Co": "2.17 to 2.18"}, "to_the_nearest_other_copy_Å": "4.43", "mean_bader_charge_e": -0.61, "work_function_eV": 3.95, "largest_move_of_a_slab_atom_Å": 0.15, "structure_Å": "C 1.22 2.61 1.56; C 0.30 3.26 2.64; C -0.37 2.18 3.49; C 1.09 4.25 3.49; C 5.33 6.66 1.56; C 6.26 6.01 2.64; C 6.92 7.09 3.49; C 5.47 5.01 3.49"}}, {"copies": 3, "per_nm²": 3.3, "each_further_copy_eV": {"rev-vdW-DF2": 2.1, "r²SCAN+rVV10": 2.2, "optB88-vdW": 2.06, "RPBE": 3.93, "range": "1.87 eV, 73% of their mean size (0.14 eV without RPBE)", "signs": "agree"}, "mean_of_all_copies_eV": {"rev-vdW-DF2": 2.0, "r²SCAN+rVV10": 2.12, "optB88-vdW": 2.01, "RPBE": 3.57}, "in_rev-vdW-DF2": {"copies_by_their_bonds": {"C to 1 Al and 2 Co": 2, "C to 1 Al and 2 Co; H to 1 Co": 1}, "bonds_to_the_slab_Å": {"C–Al": "2.16 to 2.22", "C–Co": "2.17 to 2.29", "H–Co": "1.78"}, "to_the_nearest_other_copy_Å": "3.59 to 3.95", "mean_bader_charge_e": -0.64, "work_function_eV": 3.73, "largest_move_of_a_slab_atom_Å": 0.21, "structure_Å": "C 2.86 4.90 1.54; C 1.95 5.50 2.66; C 2.74 6.48 3.53; C 1.34 4.38 3.49; C 7.78 4.92 1.52; C 6.90 5.51 2.67; C 7.72 6.49 3.51; C 6.34 4.38 3.54; C 9.44 0.41 1.56; C 8.89 1.14 2.83; C 9.91 1.05 3.97; C 7.54 0.62 3.30"}}, {"copies": 4, "per_nm²": 4.4, "each_further_copy_eV": {"rev-vdW-DF2": 2.16, "r²SCAN+rVV10": 2.21, "optB88-vdW": 2.1, "RPBE": 4.26, "range": "2.16 eV, 81% of their mean size (0.11 eV without RPBE)", "signs": "agree"}, "mean_of_all_copies_eV": {"rev-vdW-DF2": 2.04, "r²SCAN+rVV10": 2.15, "optB88-vdW": 2.03, "RPBE": 3.74}, "in_rev-vdW-DF2": {"copies_by_their_bonds": {"C to 1 Al and 2 Co; H to 1 Co": 4}, "bonds_to_the_slab_Å": {"C–Al": "2.17", "C–Co": "2.20 to 2.21", "H–Co": "1.80 to 1.81"}, "to_the_nearest_other_copy_Å": "3.50 to 3.51", "mean_bader_charge_e": -0.67, "work_function_eV": 3.54, "largest_move_of_a_slab_atom_Å": 0.22, "structure_Å": "C 2.86 4.94 1.52; C 2.17 5.55 2.78; C 3.22 5.95 3.82; C 1.19 4.56 3.41; C 7.77 4.93 1.52; C 6.97 5.40 2.78; C 7.59 6.65 3.39; C 6.96 4.28 3.84; C 4.49 0.30 1.52; C 3.69 0.76 2.78; C 3.67 -0.35 3.83; C 4.31 2.01 3.39; C 9.42 0.31 1.52; C 8.72 0.92 2.78; C 9.77 1.32 3.82; C 7.75 -0.08 3.41"}}, {"copies": 5, "per_nm²": 5.5, "each_further_copy_eV": {"rev-vdW-DF2": 5.29, "r²SCAN+rVV10": 5.55, "optB88-vdW": 5.18, "RPBE": 7.91, "range": "2.73 eV, 46% of their mean size (0.37 eV without RPBE)", "signs": "agree"}, "mean_of_all_copies_eV": {"rev-vdW-DF2": 2.69, "r²SCAN+rVV10": 2.83, "optB88-vdW": 2.66, "RPBE": 4.58}, "in_rev-vdW-DF2": {"copies_by_their_bonds": {"C to 1 Al and 2 Co; H to 1 Co": 3, "C to 1 Co": 1, "C to 1 Al and 1 Co": 1}, "bonds_to_the_slab_Å": {"C–Al": "2.18 to 2.49", "C–Co": "2.06 to 2.23", "H–Co": "1.71 to 1.73"}, "to_the_nearest_other_copy_Å": "3.03 to 3.37", "mean_bader_charge_e": -0.5, "work_function_eV": 3.66, "largest_move_of_a_slab_atom_Å": 0.25, "structure_Å": "C 4.58 0.34 1.46; C 4.01 0.85 2.82; C 3.28 -0.29 3.52; C 5.14 1.36 3.70; C 7.94 4.85 1.49; C 7.45 5.49 2.81; C 6.39 4.69 3.54; C 8.61 5.72 3.78; C 10.46 1.23 2.06; C 9.89 2.23 3.08; C 8.44 2.02 3.48; C 10.69 2.20 4.41; C 3.56 4.30 1.55; C 2.63 4.44 2.80; C 3.33 4.34 4.16; C 1.87 5.75 2.79; C 4.69 8.37 1.96; C 5.00 7.64 3.31; C 3.91 7.85 4.39; C 6.30 8.00 4.04"}}, {"copies": 6, "per_nm²": 6.6, "each_further_copy_eV": {"rev-vdW-DF2": 7.73, "r²SCAN+rVV10": 8.09, "optB88-vdW": 7.59, "RPBE": 10.37, "range": "2.78 eV, 33% of their mean size (0.50 eV without RPBE)", "signs": "agree"}, "mean_of_all_copies_eV": {"rev-vdW-DF2": 3.53, "r²SCAN+rVV10": 3.7, "optB88-vdW": 3.48, "RPBE": 5.54}, "in_rev-vdW-DF2": {"copies_by_their_bonds": {"C to 1 Co": 2, "C to 2 Al and 1 Co": 1, "no bond to the slab": 1, "C to 1 Al and 2 Co; H to 1 Co": 1, "C to 1 Al and 2 Co; H to 1 Co (×2)": 1}, "bonds_to_the_slab_Å": {"C–Al": "2.16 to 2.52", "C–Co": "2.01 to 2.29", "H–Co": "1.74 to 1.82"}, "to_the_nearest_other_copy_Å": "2.93 to 3.05", "mean_bader_charge_e": -0.47, "work_function_eV": 3.9, "largest_move_of_a_slab_atom_Å": 0.36, "structure_Å": "C 3.26 2.97 1.70; C 2.50 3.54 2.92; C 2.09 4.99 2.72; C 3.12 3.37 4.34; C -1.15 4.98 2.49; C -0.73 5.45 3.93; C -1.76 5.98 4.97; C -0.05 4.31 4.73; C 0.49 1.25 1.82; C 1.35 0.57 2.89; C 1.40 -0.90 2.57; C 0.79 0.76 4.32; C 1.34 7.85 2.31; C 0.96 8.40 3.72; C 1.15 9.87 4.05; C 1.60 7.67 4.93; C 7.03 2.10 1.52; C 7.55 1.78 2.96; C 7.36 0.31 3.20; C 7.01 2.57 4.14; C 5.24 6.71 1.46; C 5.74 6.26 2.86; C 5.36 4.83 3.08; C 5.13 6.99 4.06"}}], "denser_layers": "The search stopped once further copies bound over 3.5 eV more weakly than a lone one on PET-MAD. Beyond 5 in the cell further copies bind over 3.5 eV more weakly than a lone one in rev-vdW-DF2, so those rows are forced packings. A real layer may saturate well before that.", "whether_the_methods_agree_on_further_copies": {"margin_eV": 0.05, "on_each_member's_sign": {"agree": 6, "disagree": 0}, "on_each_pair's_order": {"agree": 12, "disagree": 0, "too_close_to_tell": 3}}, "run_times": ["a search for a fragment's layers with the learned potential PET-MAD (142 atoms): 4,165 s on 16 vCPUs (AMD EPYC).", "anneals by molecular dynamics, and relaxations with a learned potential, and not DFT, 6 runs (77 to 142 atoms): 106 to 176 s each on one shared H100.", "relaxations with a learned potential, and not DFT, 6 runs (77 to 142 atoms): 2 to 7 s each on one shared H100.", "rev-vdW-DF2 relaxation of a slab in our DFT code, 27 runs (64 to 142 atoms): 17 to 391 s each on 16 vCPUs (AMD EPYC).", "rev-vdW-DF2 single point on a slab in our DFT code, with a search for lower electronic states, 8 runs (64 to 142 atoms): 11 to 1,533 s each on 16 vCPUs (AMD EPYC).", "r²SCAN+rVV10 single point on a slab in our DFT code, with a search for lower electronic states, 7 runs (64 to 142 atoms): 66 to 172 s each on 16 vCPUs (AMD EPYC).", "optB88-vdW single point on a slab in our DFT code, with a search for lower electronic states, 7 runs (64 to 142 atoms): 23 to 58 s each on 16 vCPUs (AMD EPYC).", "RPBE single point on a slab in our DFT code, with a search for lower electronic states, 7 runs (64 to 142 atoms): 18 to 47 s each on 16 vCPUs (AMD EPYC)."]}